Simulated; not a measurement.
{"formula": "Ba2CaCuNi2F14", "space_group": "Cc", "property": "band gap", "method": {"name": "HSE06, without phonons or spin–orbit coupling", "program": "dft", "known_error": "In our tests on 44 magnetic insulators of 3d metals, HSE06 missed the measured gap, mostly an edge of absorption, by 0.7 eV on average, and was usually too wide."}, "notes": ["The least direct gap is taken within one spin.", "HSE06 can hold up moments and open a false gap in a compound that is really a metal, as many with one d electron or a mixed valence are.", "Coordinates of k are in the reciprocal axes of the conventional cell.", "The remaining notes are on the crystal's structure and ground state.", "r²SCAN+U can choose the wrong magnetic order, or give one to a crystal that really has none."], "caution": "The crystal's structure or ground state is in some doubt; see the notes after the results.", "values": {"band_gap_eV": 1.24, "gap_type": "indirect", "valence_top_at": "Γ", "conduction_bottom_at": "zone-boundary point k = (0.5, 0.5, −0.5)", "least_direct_gap_eV": 1.31, "least_direct_gap_at": "zone-boundary point k = (0.5, 0.5, −0.5)", "sizes_of_the_largest_moments_within_atomic_spheres_μB": {"Ni": 1.66, "Cu": 1.24, "F": 0.12}}, "structure": {"cell": {"a": 13.505, "b": 5.281, "c": 14.684, "beta": 92.4}, "sites": [["Ba", "4a", 0, 0.0245, 0], ["Ba", "4a", 0.1043, 0.4609, 0.7578], ["Ca", "4a", 0.2969, 0.0679, 0.1236], ["Cu", "4a", 0.2995, 0.008, 0.3768], ["Ni", "4a", 0.1849, 0.499, 0.5006], ["Ni", "4a", 0.4153, 0.4945, 0.7554], ["F", "4a", 0.0406, 0.0432, 0.2977], ["F", "4a", 0.0527, 0.4703, 0.4479], ["F", "4a", 0.14, 0.2843, 0.1036], ["F", "4a", 0.1695, 0.2087, 0.5808], ["F", "4a", 0.1933, 0.1892, 0.9241], ["F", "4a", 0.2227, 0.3013, 0.3912], ["F", "4a", 0.2389, 0.0451, 0.7611], ["F", "4a", 0.2913, 0.4496, 0.2169], ["F", "4a", 0.3189, 0.4293, 0.0397], ["F", "4a", 0.3601, 0.0665, 0.492], ["F", "4a", 0.3777, 0.2891, 0.86], ["F", "4a", 0.4103, 0.2137, 0.3299], ["F", "4a", 0.4272, 0.2155, 0.6801], ["F", "4a", 0.4602, 0.2804, 0.1595]], "relaxed_in": "r²SCAN+U (U = 2.4 eV on Ni)", "starting_structure": "a calculated one from the Alexandria database"}, "ground_state": {"method": "r²SCAN+U", "program": "dft", "energy_above_hull_meV_per_atom": 5, "band_gap_eV": 0.38, "magnetic_order": "ferrimagnetic", "kind_of_order_is_decided_in_this_method": false}, "notes_on_the_results": {"notes": ["Both edges belong to the majority spin.", "The remaining notes are on the crystal's structure and ground state.", "The crystal's relaxation began in space group P1 with 40 atoms in the primitive cell, and ended within 0.03 Å of the higher symmetry of space group Cc.", "The magnetic order is undecided, since the lowest states are too close to rank with confidence."]}, "run_times": {"this_property": ["HSE06 single point with band energies (40 atoms, 16 k-points, bands at 7 k-points, spin-polarised): 5.5 min on 32 vCPUs (Intel Xeon)."]}}